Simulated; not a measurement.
{"formula": "Ru4AgGa5", "space_group": "P4/mmm", "property": "electric field gradients and quadrupole couplings", "method": {"name": "r²SCAN", "program": "dft", "known_error": "In our tests on 74 crystals, 83 quadrupole couplings of various elements lay typically 10% from the measured ones, and within 25% four times in five, though small ones can be far off."}, "caution": "Some of these results are doubtful; see the notes after them.", "values": {"sites": null}, "structure": {"cell": {"a": 3.059, "c": 15.032}, "sites": [["Ru", "2g", 0, 0, 0.2028], ["Ru", "2g", 0, 0, 0.4018], ["Ag", "1a", 0, 0, 0], ["Ga", "1d", 0.5, 0.5, 0.5], ["Ga", "2h", 0.5, 0.5, 0.118], ["Ga", "2h", 0.5, 0.5, 0.3061]], "relaxed_in": "r²SCAN", "starting_structure": "a calculated one from the Alexandria database"}, "ground_state": {"method": "r²SCAN", "program": "dft", "energy_above_hull_meV_per_atom": 74, "magnetic_order": "none"}, "notes_on_the_results": {"notes": ["The gradients are for atoms at rest. Vzz is the tensor's principal value of largest size, in 10²¹ V/m², and η its asymmetry. C_Q is the size of eQVzz/h, for ⁶⁹Ga, which has spin 3/2 and Q = +171 mb (Stone, IAEA, INDC(NDS)-0833, 2021). A site's number counts its element's sites in the structure's order. None is given as a value, since a gradient at Ga didn't settle.", "The gradient at Ga1 didn't settle, since its Vzz of about +0.20 changes by 0.06 on a coarser mesh of k-points.", "At Ga2, Vzz = +4.75 along c and η = 0, so ⁶⁹Ga has C_Q = 19.6 MHz and its NQR line at 9.82 MHz.", "At Ga3, Vzz = +0.22 along c (towards a neighbouring Ga) and η = 0, so ⁶⁹Ga has C_Q = 0.929 MHz and its NQR line at 0.464 MHz. A coarser mesh of k-points changes it by 18%.", "By Löwdin's projections, Ga2's p orbital along the axis of Vzz holds 0.75 electrons, and the two across it 0.76 each on average; Ga3's p orbital along the axis of Vzz holds 0.71 electrons, and the two across it 0.72 each on average. These counts move charge from anions to cations, so they compare only between sites with like neighbours, and to about 0.03 electron. In our tests an imbalance of under 0.2 electron followed the gradient poorly.", "Vzz at other sites: Ru1 +3.60, Ru2 −1.41, Ag −4.72.", "At another element's site that isn't called unsure, a coarser mesh of k-points may change the gradient by up to a quarter, or by 0.04 × 10²¹ V/m² where it is small."]}, "run_times": {"this_property": ["r²SCAN single point with electric field gradients (10 atoms, 2,888 k-points): 19 s on 16 vCPUs (AMD EPYC).", "r²SCAN single point with electric field gradients (10 atoms, 1,350 k-points): 47 s on 4 vCPUs (Intel Xeon).", "r²SCAN single point (10 atoms, 676 k-points): 38 s on 4 vCPUs (Intel Xeon).", "Together these used 11 vCPU-minutes."]}}